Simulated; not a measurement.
{"formula": "La2RuGa2", "space_group": "C2/m", "property": "orbital make-up of the electronic states", "method": {"name": "r²SCAN, with Löwdin's projections of the states", "program": "our DFT code", "known_error": "In our tests on 61 crystals, our DFT code and VASP agreed within 0.05 eV on a centre and 1 point on a share nine times in ten, but another choice of orbitals often changes a share by 10 to 60% of itself, and typically moves a centre by 0.1 eV, or by 0.3 for an early metal's d and 0.7 for a metal's p."}, "notes": ["Our DFT code projects the states on free atoms' orbitals, made orthogonal by Löwdin's method, and our own script averages over energy, so counts and shares are approximate.", "A shell's centre is the mean energy of the middle 80% of its filled states, over all its element's atoms, and its marks are the means around their 10% and 90% points. Its count includes its share of the bonds, so a formally empty shell has one too.", "Energies are from the Fermi level, and states are counted down to −12 eV, or −17 for La 5d, Ga 4s and Ga 4p. A shell may have gaps between its marks, so its centre is a mean and needn't be a level. Weight in a distant band can pull a mark far out, and the centre too.", "Densities of states are of both spins, and are converged to about 5%, except beside narrow peaks and in dips. Those at the Fermi level are averaged over about 0.1 eV, so beside a steep edge they take in its tail.", "The rest of the states lies in shells that aren't named, such as most elements' outer s, or in no orbital, as between the atoms. Most metals' empty p shells aren't projected on, so their neighbours' counts and shares take in part of that weight.", "The d shell of La is wide enough to take in part of the neighbours' states, so its weight in the filled states and at the Fermi level can be too high.", "The f shell of La is empty in the free atom, so its count is mixed in from other states, and its weight in the filled states and at the Fermi level depends much on the projection."], "values": {"filled_shells": {"La 5d": {"electrons_per_atom": 2.2, "centre_eV": -1.93, "lower_mark_eV": -5.9, "upper_mark_eV": -0.4}, "La 4f": {"electrons_per_atom": 0.2, "centre_eV": -1.34, "lower_mark_eV": -3.8, "upper_mark_eV": -0.3}, "Ru 4d": {"electrons_per_atom": 7.4, "centre_eV": -1.93, "lower_mark_eV": -3.6, "upper_mark_eV": -0.7}, "Ga 4s": {"electrons_per_atom": 1.1, "centre_eV": -6.41, "lower_mark_eV": -7.5, "upper_mark_eV": -3.6}, "Ga 4p": {"electrons_per_atom": 2.0, "centre_eV": -2.08, "lower_mark_eV": -4.9, "upper_mark_eV": -0.5}}, "states_at_the_fermi_level_per_eV_per_atom": 0.45, "mean_states_per_eV_per_atom_in_ranges_from_the_fermi_level": {"−1.5 to 0 eV": 0.87, "−0.3 to 0 eV": 0.58, "0 to 0.3 eV": 0.62, "0 to 1.5 eV": 0.82}, "shares_at_the_fermi_level_percent": {"La 5d": 44, "Ga 4p": 24, "Ru 4d": 18, "La 4f": 6, "Ga 4s": 2, "the rest": 7}, "states_at_the_fermi_level_per_eV_per_atom_of_its_element": {"La 5d": 0.49, "La 4f": 0.066, "Ru 4d": 0.41, "Ga 4s": 0.023, "Ga 4p": 0.27}}, "structure": {"cell": {"a": 10.57, "b": 4.641, "c": 10.498, "beta": 115.31}, "sites": [["La", "4i", 0.0902, 0, 0.3857], ["La", "4i", 0.3299, 0, 0.8286], ["Ru", "4i", 0.3436, 0, 0.1156], ["Ga", "4i", 0.0893, 0, 0.9361], ["Ga", "4i", 0.3892, 0, 0.3755]], "relaxed_in": "r²SCAN", "starting_structure": "a calculated one from the Alexandria database"}, "ground_state": {"method": "r²SCAN", "program": "our DFT code", "energy_above_hull_meV_per_atom": 56, "magnetic_order": "none"}, "notes_on_the_results": {"notes": ["Within 1.5 eV of the Fermi level the density of states, per eV and atom and averaged over about 0.1 eV, is highest (1.26) at −1.45 eV. Within 1.5 eV of the Fermi level it is lowest (0.45) at −0.05 eV."]}, "run_times": {"this_property": ["Our DFT code, r²SCAN single point with density of states (10 atoms, 9×9×9 k-mesh, 16×16×16 k-mesh for the density of states): 2.1 min on 16 vCPUs (AMD EPYC)."]}}